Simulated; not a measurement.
{"property": "adsorption energy", "adsorbate": "iPrOH", "adsorbate_name": "isopropanol", "adsorbate_formula": "C3H8O", "surface": "bare TiN(100)", "series": ["Adsorption of water and the alcohols, ROH, on bare TiN(100), changing the group R", "Adsorption of iPrOH on the bare (100) faces of cubic nitrides and carbides, changing the compound", "Adsorption of iPrOH on the metals, nitrides and oxides that meet in selective deposition, changing the surface"], "definition": "The energy of the slab with one adsorbate, less those of the relaxed clean slab and the free adsorbate, so that a negative one means binding. It has no zero-point, thermal or spin–orbit term.", "method": "Plane-wave PAW DFT, with a dipole correction and Gaussian smearing of 0.2 eV, extrapolated to none. r²SCAN+rVV10 relaxed the slabs at a cutoff of 570 eV with a shifted 2×2 mesh, and their energies are single points with a Γ-centred 3×3 mesh. rev-vdW-DF2 and vdW-DF2 each relaxed the lowest structure and its references again, with no search of its own (so a looser form may be lower in it) and with the slab scaled to its own lattice, at 510 eV (570 for vdW-DF2). The free adsorbate is in a box, at Γ with 0.01 eV of smearing, relaxed from a conformer that the learned potential OrbMol chose. The DFT code's cutoffs are the middle of a smooth edge, and its single points have its search for lower electronic states. The slab's runs have no spin.", "slab": "The slab was cut from the bulk crystal, with 4 atomic layers. The lowest 2 are held at the bulk's places. Its cell has 52 Ti and 52 N, and one adsorbate on one side, which is 0.86 per nm².", "search": "The learned potential PET-MAD with D3 and another learned potential proposed poses from 240 starts and 48 further moves. DFT took a few steps in 10 trials, and went on to relax 5. The search was for the whole molecule, and didn't look for its reactions, whose products may lie much lower. Starts were put in contact, so a barrier may lie between the gas and a structure here.", "known_errors": "Against 5 measured energies of small molecules on RuO₂, IrO₂ and TiN, r²SCAN+rVV10 failed our check. It missed them by 0.47 eV on average (41% of their mean), mostly binding too strongly. The other methods' errors in the energies were 31% in rev-vdW-DF2, 17% in vdW-DF2 and 36% in RPBE. Against the RPA on its own structures, on Cu, Ru, Mo and TiN, r²SCAN+rVV10 bound molecules more strongly by 0.42 eV on average (44%, in 38 cases), and atoms and radicals by 0.45 eV (12%, in 17). rev-vdW-DF2 did so by 21% and 13%. In 70 random cases, two searches that were at least as thorough as this one differed by over 0.05 eV in five (by up to 1.2 eV, or about 50%), and in a sixth only one of them found a minimum with the molecule whole. So a lower structure is missed in a few per cent or more. In 25 cases, 1.3 to 2 times the area moved the energy by 0.02 eV on average (1%), and 0.19 at most. On ten metallic faces two more held layers moved CO's and O's energies by 0.06 eV on average (2%), and by 0.13 at most. ", "adsorption_energy_eV": {"r²SCAN+rVV10": -0.94, "rev-vdW-DF2": -0.82, "vdW-DF2": -0.77}, "agreement": "The 3 functionals agree on the sign. They span 0.17 eV, or 18% of r²SCAN+rVV10's value.", "log10_of_the_desorption_rate_per_s": {"about": "Only an estimate, which takes the binding energy for the barrier. Its prefactor of 1e16 per second is assumed, and could be off by two or three powers of ten. Each 0.1 eV of error in the energy is about another, and r²SCAN+rVV10 mostly binds too strongly, so the true rate is probably higher, and may lie outside the range. A reaction may come first.", "150 °C": {"r²SCAN+rVV10": 5, "range_over_the_functionals": [5, 7]}, "300 °C": {"r²SCAN+rVV10": 8, "range_over_the_functionals": [8, 9]}}, "in_r²SCAN+rVV10": {"geometry": {"about": "A bond here is a distance within 0.4 Å of the sum of two covalent radii, or 0.3 Å with H.", "binding": "Its O is bonded to 1 Ti of the surface. It donates 1 hydrogen bond.", "bonds_to_the_surface": {"adsorbate O (which had bonds to 1 C and 1 H) to surface Ti (which had 5 N among its neighbours)": {"ang": [2.28], "bond_index_ICOBI": [0.23]}}, "hydrogen_bonds_ang": [{"adsorbate O–H···N": 2.2}], "height_of_its_lowest_O_over_the_outermost_N_and_Ti_ang": 2.25, "its_most_changed_bonds_free_and_adsorbed_ang": {"C–O": [[1.432, 1.45]], "O–H": [[0.961, 0.973]]}, "angles_free_and_adsorbed_deg": {"at its bonded O": [[108.0], [108.8]]}, "largest_move_in_the_slab_but_for_H_ang": {"Ti": 0.08}, "shortest_distance_to_its_periodic_images_ang": 6.93}, "parts_of_the_energy_eV": {"straining_the_slab": 0.06, "straining_the_adsorbate": 0.02, "joining_the_two_in_those_shapes": -1.02}, "rVV10's_term_within_the_whole_eV": -0.31, "bader_charges_e": {"net_on_the_adsorbate's_atoms": -0.03, "at_its_closest_bonds_before_and_after": {"adsorbate O (which had bonds to 1 C and 1 H)": [-1.11, -1.17], "surface Ti (which had 5 N among its neighbours)": [1.84, 1.9]}}, "dipole_of_the_free_adsorbate_debye": 1.6, "work_function_clean_and_covered_eV": [2.78, 2.35], "d_band_centre_of_the_clean_site_from_the_fermi_level_eV": {"Ti": 0.83}, "other_relaxed_structures": [{"binding": "Its O is bonded to 1 Ti of the surface.", "closest_bonds": ["adsorbate O (which had bonds to 1 C and 1 H) to surface Ti (which had 5 N among its neighbours), 2.27 Å"], "energy_from_the_same_zero_eV": -0.94}], "structure": {"about": "In Å, from the slab's nearest atom, with z along the outward normal.", "cell_ang": [[10.77, 0.0, 0.0], [0.0, 10.77, 0.0], [0.0, 0.0, 27.0]], "adsorbate": ["C -1.52 3.43 3.43", "C -1.45 1.96 3.08", "C -1.22 1.07 4.28", "O -0.34 1.81 2.16", "H -0.61 3.74 3.95", "H -1.61 4.03 2.52", "H -2.38 3.62 4.07", "H -2.36 1.66 2.55", "H -1.16 0.02 3.99", "H -0.30 1.34 4.80", "H -2.06 1.17 4.98", "H -0.18 0.86 2.02"], "nearest_atoms_of_the_slab": ["N 0.00 0.00 0.00", "Ti -0.42 2.11 -0.10", "N -2.50 1.67 -0.03", "N -0.83 4.17 -0.02", "Ti -2.91 3.74 -0.17", "N 1.67 2.50 -0.04", "Ti -2.08 -0.41 -0.18", "Ti 2.08 0.43 -0.17", "Ti -1.24 6.23 -0.17", "Ti -4.57 1.26 -0.18", "N -3.32 5.81 -0.02", "Ti 0.41 -2.07 -0.17"]}}, "as_the_other_functionals_relaxed_it": {"rev-vdW-DF2": {"lattice_longer_by_percent": 0.1, "binding": "Its O is bonded to 1 Ti of the surface.", "bond_from_its_O_to_Ti_ang": 2.28}, "vdW-DF2": {"lattice_longer_by_percent": 2.5, "binding": "Its O is bonded to 1 Ti of the surface.", "bond_from_its_O_to_Ti_ang": 2.34}}, "orbital_levels_from_the_vacuum_eV": {"about": "An empty level within 1.2 eV of the vacuum is left out.", "r²SCAN+rVV10": {"free_adsorbate": {"highest_filled": -6.49}}}, "runs_below": "They are those on the slab with its adsorbate, and any that ran out of memory. The references' had like inputs, and are left out with their warnings. The first steps were stopped after six on purpose, which the DFT code can call a failure.", "run_times": ["relaxations with a learned potential, and not DFT (116 atoms): 30 s on one shared H100.", "search for poses with the learned potential PET-MAD-S 1.6.0 and D3 (116 atoms): 1,170 s on 16 vCPUs (AMD EPYC).", "r²SCAN+rVV10 first steps from several poses in the DFT code, 3 runs (116 atoms): 404 to 804 s each on 8 vCPUs (AMD EPYC).", "r²SCAN+rVV10 relaxation, 5 runs (116 atoms): 79 to 1,301 s each on 8 vCPUs (AMD EPYC).", "r²SCAN+rVV10 single point, 3 runs (116 atoms): 188 to 328 s each on 16 vCPUs (AMD EPYC).", "run in the DFT code that needed more memory: 362 s on 8 vCPUs (AMD EPYC).", "rev-vdW-DF2 relaxation (116 atoms): 707 s on 8 vCPUs (Intel Xeon).", "rev-vdW-DF2 single point (116 atoms): 50 s on 16 vCPUs (AMD EPYC).", "vdW-DF2 relaxation (116 atoms): 1,066 s on 8 vCPUs (AMD EPYC).", "vdW-DF2 single point (116 atoms): 102 s on 16 vCPUs (AMD EPYC)."]}